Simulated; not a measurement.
{"formula": "C4H6S3", "space_group": "P2_1/c", "property": "orbital make-up of the electronic states", "method": {"name": "r²SCAN+rVV10, with Löwdin's projections of the states", "program": "our DFT code", "known_error": "In our tests on 61 crystals, our DFT code and VASP agreed within 0.05 eV on a centre and 1 point on a share nine times in ten, but another choice of orbitals often changes a share by 10 to 60% of itself, and typically moves a centre by 0.1 eV, or by 0.3 for an early metal's d and 0.7 for a metal's p."}, "notes": ["Our DFT code projects the states on free atoms' orbitals, made orthogonal by Löwdin's method, and our own script averages over energy, so counts and shares are approximate.", "A shell's centre is the mean energy of the middle 80% of its filled states, over all its element's atoms, and its marks are the means around their 10% and 90% points. Its count includes its share of the bonds, so a formally empty shell has one too.", "Energies are from the valence-band top, and states are counted down to −12 eV, or −17 for C 2p and S 3p. A shell may have gaps between its marks, so its centre is a mean and needn't be a level. Weight in a distant band can pull a mark far out, and the centre too.", "The shares of the highest filled and the lowest empty state are means over any states that are degenerate with them. Those within 0.3 eV can differ, since a flatter band nearby can outweigh that state.", "The rest of the states lies in shells that aren't named, such as most elements' outer s, or in no orbital, as between the atoms.", "The remaining notes are on the crystal's structure and ground state.", "In a crystal of molecules, the gap in r²SCAN+rVV10 was typically 35 to 45% narrower than by G₀W₀ in our tests."], "values": {"filled_shells": {"C 2p": {"electrons_per_atom": 3.2, "centre_eV": null, "lower_mark_eV": null, "upper_mark_eV": -2.8}, "H 1s": {"electrons_per_atom": 0.7, "centre_eV": -5.55, "lower_mark_eV": -10.5, "upper_mark_eV": -2.5}, "S 3p": {"electrons_per_atom": 4.1, "centre_eV": -2.57, "lower_mark_eV": -7.5, "upper_mark_eV": -0.2}}, "shares_within_0.3_eV_of_the_valence_band_top_percent": {"S 3p": 90, "C 2p": 5, "H 1s": 1, "the rest": 3}, "shares_within_0.3_eV_of_the_conduction_band_bottom_percent": {"S 3p": 46, "C 2p": 43, "H 1s": 3, "the rest": 9}, "shares_of_the_highest_filled_state_percent": {"S 3p": 91, "C 2p": 6, "H 1s": 1, "the rest": 2}, "shares_of_the_lowest_empty_state_percent": {"C 2p": 45, "S 3p": 43, "H 1s": 2, "the rest": 10}}, "structure": {"cell": {"a": 5.894, "b": 10.232, "c": 11.877, "beta": 120.34}, "sites": [["C", "4e", 0.0033, 0.0209, 0.2988], ["C", "4e", 0.1672, 0.0632, 0.24], ["C", "4e", 0.2102, 0.545, 0.6662], ["C", "4e", 0.3665, 0.6937, 0.8975], ["H", "4e", 0.0326, 0.6024, 0.1529], ["H", "4e", 0.0248, 0.5885, 0.5921], ["H", "4e", 0.0611, 0.1418, 0.1705], ["H", "4e", 0.1865, 0.0185, 0.7754], ["H", "4e", 0.314, 0.5086, 0.6181], ["H", "4e", 0.3543, 0.1041, 0.315], ["S", "4e", 0.1609, 0.6007, 0.9281], ["S", "4e", 0.4202, 0.6766, 0.769], ["S", "4e", 0.4673, 0.1869, -0.0034]], "relaxed_in": "r²SCAN+rVV10", "starting_structure": "a measured one from the Crystallography Open Database"}, "ground_state": {"method": "r²SCAN+rVV10", "program": "our DFT code", "energy_above_hull_meV_per_atom": 113, "magnetic_order": "none"}, "notes_on_the_results": {"notes": ["Part of C 2p lies far down, among the s bands, which pull its lower mark down to −11.9 eV, and can pull its centre too, which comes out at −5.73 eV, so neither is given as a value."]}, "run_times": {"this_property": ["Our DFT code, r²SCAN+rVV10 single point with density of states (52 atoms, 45 k-points, 360-point k-mesh for the density of states): 2.4 min on 16 vCPUs (Intel Xeon)."]}}